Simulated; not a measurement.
{"formula": "Ba2RhPd3As4", "space_group": "P-4m2", "property": "Bader charges", "method": {"name": "r²SCAN, with Bader's analysis of the density", "program": "our DFT code", "known_error": "In our tests on over 100 crystals, our DFT code's and VASP's mean charges of an element differed by 0.01 e in the median, and by about 0.3 e at most, in perchlorates, where our DFT code's match a calculation with all the electrons."}, "notes": ["Sites are numbered by element in the order of the structure's list, and are given only where an element's atoms differ by 0.05 e or more.", "A Bader charge is not an oxidation state: in a salt it's usually smaller, and in an alloy it also counts how the atoms share the space.", "Our own script averages the atoms' charges, and gives any maximum of the density on a bond between two like atoms of a non-metal or metalloid to those atoms.", "Electrons between the atoms, as in an electride, count as an atom's unless the density has a maximum there."], "values": {"mean_charges_e": {"Ba": 1.3, "Rh": -0.29, "Pd": -0.34, "As": -0.32}, "charges_of_unlike_sites_e": {"Pd1": -0.27, "Pd2": -0.37, "As1": -0.27, "As2": -0.28, "As3": -0.38}, "mean_basin_volumes_Å3": {"Ba": 24.2, "Rh": 20.0, "Pd": 19.7, "As": 20.6}}, "structure": {"cell": {"a": 4.543, "c": 10.171}, "sites": [["Ba", "2g", 0, 0.5, 0.2552], ["Rh", "1a", 0, 0, 0], ["Pd", "1b", 0.5, 0.5, 0], ["Pd", "2g", 0, 0.5, 0.6144], ["As", "1c", 0.5, 0.5, 0.5], ["As", "1d", 0, 0, 0.5], ["As", "2g", 0, 0.5, 0.8836]], "relaxed_in": "r²SCAN", "starting_structure": "a calculated one from the Alexandria database"}, "ground_state": {"method": "r²SCAN", "program": "our DFT code", "energy_above_hull_meV_per_atom": 58, "magnetic_order": "none"}, "run_times": {"this_property": ["Our DFT code, r²SCAN single point with Bader charges (10 atoms, 432 k-points): 51 s on 4 vCPUs (AMD EPYC)."]}}